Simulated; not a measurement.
{"step": "AlH2(acac)* → AlH2* + acac*", "abbreviations": {"acac": "acetylacetonate, C5H7O2"}, "face": "Ir(111)", "about": "Part of a network of reactions for the thermal atomic layer deposition of Ir on itself. The slab was cut from the crystal at rev-vdW-DF2's lattice (a = 3.859 Å), and is 11.1 Å thick, with its lowest 67% of atoms held. In rev-vdW-DF2's tests of this slab with Cl, CO and an adatom, a finer k-mesh than the energies' moved an energy of adsorption by up to 0.02 eV (1.0%), a wider cell (where the site was the same) by 0.05 eV (2.3%), and more held layers by 0.06 eV (2.9%), where the percentages are of those energies' mean size.", "method": "Plane-wave PAW DFT in our DFT code. rev-vdW-DF2 made the structures and vibrations, from starts that learned potentials proposed, and r²SCAN+rVV10, optB88-vdW and RPBE are single points on those structures. optB88-vdW is close kin to rev-vdW-DF2, so their agreement shows little, and RPBE has no dispersion, so it binds large fragments too weakly. A star marks what is adsorbed. Each fragment is alone in its cell on a clean face, where a film that grows is crowded and rough. Energies are electronic, with no zero-point energy unless they say so. The slab is Ir96, with its lowest 64 atoms held, in a cell of 1.03 nm² by 30 Å, with a dipole correction. Its k-mesh is 2×2 shifted for structures and 3×3 shifted for energies, which are extrapolated from a Gaussian smearing of 0.2 eV. Each energy had a search for lower electronic states. rev-vdW-DF2's also tested for a magnet, and the other methods have spin only where it found one. Wavenumbers are with the slab held still, so by the reduced mass the stretch of a bond to one of its atoms is too low, by up to about half where that atom is much the lighter. Reactants and products are each at their lowest found, and apart, from runs that aren't among those timed here. Free molecules and solids were relaxed in rev-vdW-DF2 too, in cells and meshes of their own, and each method has one cutoff for them and the slab. Atoms count as bonded within 1.22 times the sum of their covalent radii plus 0.1 Å, and hollows of different stacking aren't told apart.", "search": "The learned potential PET-MAD began 64 scans, and refined the lowest. Another learned potential climbed from 32 copies of the lowest tops. A second search began from a low pose of AlH2(acac)* that DFT had relaxed. DFT tried 5 of the lowest paths, and a lower one may exist. Moves between sites and conformers are taken to be faster than the step. One calculator jumped between all these structures, which is the likely cause of any warning on its trajectory's energy.", "known_errors": ["Against 15 barriers of small molecules on Ru, Rh, Ir and NiAl, derived from measurements (three are those of functionals that match molecular beams, one of them RPBE), the mean absolute error was 0.41 eV (46% of the mean size) in rev-vdW-DF2, 0.50 (55%) in r²SCAN+rVV10, 0.35 (39%) in optB88-vdW and 0.16 (18%) in RPBE. On average rev-vdW-DF2 put the 7 from the gas 0.56 eV (77%) too low, the 5 splittings on the surface 0.29 eV (31%) too low and the 3 recombinations 0.28 eV (22%) too high. In rev-vdW-DF2, 29 differences between them of over 0.2 eV (0.87 on average) were 58% off, and 86% had the right sign. So rev-vdW-DF2 missed our pass mark (0.2 eV and 25%, with differences under 50% off and 85% right in sign). RPBE met it. Trends between faces are barely tested. No measured case had a halogen, a precursor or a large ligand, or was on Mo or a silicide.", "In all 26 whole reactions that were checked against tabulated enthalpies (of metal halides, carbonyls and RuO₄), all four methods put the way from the gaseous precursor to the film too far uphill, by a mean 1.6 to 1.9 eV a molecule (47% to 57% of the mean size). Their spread doesn't show this error, and how it's shared among the steps is unknown.", "A random 162 steps were searched again on PET-MAD alone, about three times as hard and from another seed. In rev-vdW-DF2 its top was over 0.1 eV lower (about 14% of a typical barrier) in 24, and that much higher in 11. Only 10 of the lower ones were converged saddles that lead to the products, and those were at most 0.5 eV lower.", "As a test of the program alone, VASP made r²SCAN+rVV10 single points on the same structures for 1099 steps of smaller fragments without spin. Its barriers differed from our DFT code's by a mean 0.004 eV (0.6% of their mean size), and by at most 0.03."], "outcome": "The top is a saddle that was converged on DFT's forces, with a negative curvature along its mode. DFT relaxations from its two sides gave the structures before and after it. Those could stop at 0.05 eV/Å, so either may be a shelf and no true minimum.", "top_above_the_reactants_eV": {"rev-vdW-DF2": 2.35, "r²SCAN+rVV10": 2.39, "optB88-vdW": 2.51, "RPBE": 3.42, "range": "1.07 eV, 40% of their mean size (0.16 eV without RPBE)"}, "top_above_the_free_molecule_eV": {"rev-vdW-DF2": -1.45, "r²SCAN+rVV10": -2.07, "optB88-vdW": -1.2, "RPBE": 0.69, "range": "2.76 eV, 204% of their mean size (0.87 eV without RPBE)", "signs": "differ, but only by RPBE's"}, "reaction_energy_eV": {"rev-vdW-DF2": 1.45, "r²SCAN+rVV10": 1.47, "optB88-vdW": 1.56, "RPBE": 2.29, "range": "0.84 eV, 50% of their mean size (0.11 eV without RPBE)", "signs": "agree"}, "rates": {"about": "By transition-state theory, at kT/h over the highest in free energy of the top and the two sides, with no tunnelling, diffusion or count of equivalent paths. Where two fragments meet, a constant is per site, and is to be multiplied by both coverages. The adsorbate's atoms vibrate harmonically on a rigid slab, with imaginary modes and those under 50 cm⁻¹ raised to that, which understates the entropy of what is loosely bound.", "°C": [200, 300, 400], "forward": {"rev-vdW-DF2_zero_point_change_to_the_top_eV": -0.09, "rev-vdW-DF2_prefactor_over_the_top_at_300_°C_per_s": "1.8e+11", "log10_rate_constant_per_s": {"rev-vdW-DF2": [-12.9, -8.7, -5.7], "r²SCAN+rVV10": [-13.3, -9.0, -6.0], "optB88-vdW": [-14.6, -10.1, -6.9], "RPBE": [-24.3, -18.1, -13.7], "range": [11.4, 9.4, 8.0], "range_without_RPBE": [1.7, 1.4, 1.2]}}, "backward": {"rev-vdW-DF2_zero_point_change_to_the_top_eV": -0.01, "rev-vdW-DF2_prefactor_over_the_top_at_300_°C_per_s": "6.4e+12", "log10_rate_constant_per_s": {"rev-vdW-DF2": [3.3, 5.0, 6.1], "r²SCAN+rVV10": [3.1, 4.8, 6.0], "optB88-vdW": [2.8, 4.6, 5.8], "RPBE": [0.8, 2.9, 4.4], "range": [2.5, 2.1, 1.7], "range_without_RPBE": [0.5, 0.4, 0.3]}}, "from_the_gas": {"about": "Of an ideal gas that is trapped at every collision, and then either leaves or takes this step, on 15 sites a nm².", "collisions_per_site_and_s_at_10_Pa": [7100.0, 6500.0, 6000.0], "log10_chance_per_collision": {"rev-vdW-DF2": [0.0, 0.0, 0.0], "r²SCAN+rVV10": [0.0, 0.0, 0.0], "optB88-vdW": [0.0, 0.0, 0.0], "RPBE": [-14.0, -12.6, -11.6], "range": [14.0, 12.6, 11.6], "range_without_RPBE": [0.0, 0.0, 0.0]}}}, "in_rev-vdW-DF2": {"apart": {"AlH2(acac)*": "Al to 3 Ir; H to 1 Ir (×2)", "AlH2*": "Al to 3 Ir; H to 1 Ir", "acac*": "O to 1 Ir (×2); C to 1 Ir (×2)"}, "along_the_path": {"before": {"eV_against_the_top_on_the_structures_mesh": -1.44, "parting_Al1–O15_Å": 1.73, "bonded": "Al to 3 Ir; O to 1 Ir; C to 1 Ir (×2); H to 1 Ir (×2)"}, "top": {"eV_against_the_top_on_the_structures_mesh": 0.0, "parting_Al1–O15_Å": 2.28, "bonded": "Al to 3 Ir; O to 1 Ir (×2); C to 1 Ir (×2); H to 1 Ir (×2)"}, "after": {"eV_against_the_top_on_the_structures_mesh": -0.34, "parting_Al1–O15_Å": 3.58, "bonded": "Al to 3 Ir; O to 1 Ir (×2); C to 1 Ir; H to 1 Ir (×2)"}}, "at_the_top": {"bonds_to_the_slab_Å": {"Al1–Ir(s)": [2.44, 2.44, 2.68], "O7–Ir(s)": [2.14], "C8–Ir(s)": [2.18], "C10–Ir(s)": [2.18], "O15–Ir(s)": [2.18], "H16–Ir(s)": [1.64], "H17–Ir(s)": [1.64]}, "own_bonds_Å": {"C2–C6": 1.5, "C6–O7": 1.26, "C6–C8": 1.46, "C8–C10": 1.52, "C10–C11": 1.51, "Al1–O15": 2.28, "C10–O15": 1.34, "Al1–H16": 1.96, "Al1–H17": 1.98}, "bader_charge_e": 0.49, "bader_charges_e": {"Al1": 1.6, "C2": 0.01, "C6": 0.82, "O7": -1.06, "C8": -0.11, "C10": 0.57, "C11": 0.02, "O15": -1.11}, "work_function_eV": {"clean": 5.75, "with_it": 4.18}, "d_band_centre_of_the_bonded_atoms_when_clean_eV": -2.13, "largest_move_of_a_slab_atom_Å": 0.19, "wavenumbers_cm-1": "147i 53 98 107 121 134 196 222 235 250 260 277 288 313 357 424 432 469 499 511 584 624 629 653 774 875 938 963 982 986 995 1117 1168 1224 1325 1341 1353 1396 1404 1406 1414 1486 1865 1875 2900 2936 2973 2988 3005 3010 3052", "structure_Å": "Al1 0.00 0.00 1.95; C2 -5.75 -0.27 3.73; H3 -6.70 0.23 3.47; H4 -5.92 -1.34 3.85; H5 -5.40 0.18 4.67; C6 -4.76 -0.01 2.64; O7 -4.14 -1.00 2.14; C8 -4.51 1.37 2.21; H9 -5.13 2.09 2.76; C10 -3.05 1.81 2.23; C11 -2.76 3.08 2.98; H12 -1.74 3.44 2.77; H13 -2.84 2.86 4.06; H14 -3.48 3.88 2.73; O15 -2.09 0.87 2.26; H16 -1.32 -1.42 1.61; H17 0.46 1.90 1.67; Ir(s) -1.09 -1.04 0.03; Ir(s) 1.69 -0.95 0.11; Ir(s) 0.36 1.52 0.07; Ir(s) -3.80 -0.99 0.03; Ir(s) -5.13 1.42 0.12; Ir(s) -2.39 1.45 0.18"}}, "notes": ["No barrier was sought between the gas and its adsorbed state."], "doubts": ["Some of these results are doubtful; see the notes after them."], "notes_on_the_results": {"doubts": ["AlH2(acac)* is 3.65 eV higher in rev-vdW-DF2 in the lowest pose found with no bond past the usual limit.", "AlH2* is 0.24 eV higher in rev-vdW-DF2 in the lowest pose found with no bond past the usual limit."]}, "run_times": ["a search for a fragment's poses with the learned potential PET-MAD (113 atoms): 1,302 s on 16 vCPUs (AMD EPYC).", "a search for a step's saddles with the learned potential PET-MAD, 2 runs (113 atoms): 4,978 to 11,479 s each on 16 vCPUs (AMD EPYC, Intel Xeon).", "rev-vdW-DF2 search for a saddle and its ends in our DFT code, with the learned potential PET-MAD choosing the steps, 3 runs (113 atoms): 3,510 to 25,200 s each on 16 vCPUs (Intel Xeon).", "rev-vdW-DF2 relaxation of a slab in our DFT code (96 atoms): 58 s on 16 vCPUs (AMD EPYC).", "rev-vdW-DF2 single point on a slab in our DFT code, with a search for lower electronic states, 3 runs (96 to 113 atoms): 37 to 837 s each on 16 vCPUs (AMD EPYC).", "r²SCAN+rVV10 single point on a slab in our DFT code, with a search for lower electronic states, 2 runs (96 to 113 atoms): 276 to 598 s each on 16 vCPUs (AMD EPYC, Intel Xeon).", "optB88-vdW single point on a slab in our DFT code, with a search for lower electronic states, 2 runs (96 to 113 atoms): 70 to 81 s each on 16 vCPUs (AMD EPYC).", "RPBE single point on a slab in our DFT code, with a search for lower electronic states, 2 runs (96 to 113 atoms): 52 to 113 s each on 16 vCPUs (AMD EPYC, Intel Xeon).", "searches for saddles and their ends with a learned potential, and not DFT (113 atoms): 22 s on one shared H100.", "rev-vdW-DF2 force constants of an adsorbate by finite differences in our DFT code, 3 runs (113 atoms): 845 to 1,364 s each on 16 vCPUs (AMD EPYC, Intel Xeon)."]}